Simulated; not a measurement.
{"formula": "YSc3Rh2", "space_group": "Pmc2_1", "property": "Bader charges", "method": {"name": "r²SCAN, with Bader's analysis of the density", "program": "our DFT code", "known_error": "In our tests on over 100 crystals, our DFT code's and VASP's mean charges of an element differed by 0.01 e in the median, and by about 0.3 e at most, in perchlorates, where our DFT code's match a calculation with all the electrons."}, "notes": ["Sites are numbered by element in the order of the structure's list, and are given only where an element's atoms differ by 0.05 e or more.", "A Bader charge is not an oxidation state: in a salt it's usually smaller, and in an alloy it also counts how the atoms share the space.", "Our own script averages the atoms' charges, and gives any maximum of the density on a bond between two like atoms of a non-metal or metalloid to those atoms.", "Electrons between the atoms, as in an electride, count as an atom's unless the density has a maximum there."], "values": {"mean_charges_e": {"Y": 1.5, "Sc": 1.38, "Rh": -2.82}, "charges_of_unlike_sites_e": {"Sc1": 1.38, "Sc2": 1.32, "Sc3": 1.45}, "mean_basin_volumes_Å3": {"Y": 17.1, "Sc": 12.8, "Rh": 35.2}}, "structure": {"cell": {"a": 4.16, "b": 8.687, "c": 6.973}, "sites": [["Y", "2a", 0, 0.0773, 0], ["Sc", "2a", 0, 0.3333, 0.3614], ["Sc", "2b", 0.5, 0.1936, 0.6486], ["Sc", "2b", 0.5, 0.4182, 0.0187], ["Rh", "2a", 0, 0.3534, 0.7608], ["Rh", "2b", 0.5, 0.1582, 0.2666]], "relaxed_in": "r²SCAN", "starting_structure": "a calculated one from the Alexandria database"}, "ground_state": {"method": "r²SCAN", "program": "our DFT code", "energy_above_hull_meV_per_atom": 25, "magnetic_order": "none"}, "run_times": {"this_property": ["Our DFT code, r²SCAN single point with Bader charges (12 atoms, 320 k-points): 66 s on 4 vCPUs (AMD EPYC)."]}}